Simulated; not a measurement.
{"formula": "Rh2InSi", "space_group": "Cmcm", "property": "electric field gradients and quadrupole couplings", "method": {"name": "r²SCAN", "program": "dft", "known_error": "In our tests on 74 crystals, 83 quadrupole couplings of various elements lay typically 10% from the measured ones, and within 25% four times in five, though small ones can be far off."}, "notes": ["The gradients are for atoms at rest. Vzz is the tensor's principal value of largest size. A coupling is the size of eQVzz/h, for the isotope's tabulated quadrupole moment Q (Stone, IAEA, INDC(NDS)-0833, 2021).", "Spin–orbit coupling is left out, which can move the gradients at and beside In. In our tests it moved some heavy elements' by next to nothing, and Bi's in Bi₂Se₃ by over half."], "caution": "Some of these results are doubtful; see the notes after them.", "structure": {"cell": {"a": 3.045, "b": 11.299, "c": 7.002}, "sites": [["Rh", "8f", 0, 0.1402, 0.0334], ["In", "4c", 0, 0.4773, 0.25], ["Si", "4c", 0, 0.74, 0.25]], "relaxed_in": "r²SCAN", "starting_structure": "a calculated one from the Alexandria database"}, "values": {"sites": {"Rh": {"Vzz_1e21_V_per_m2": 2.86, "asymmetry": 0.92}, "In": {"Vzz_1e21_V_per_m2": -6.12, "asymmetry": 0.3, "Vzz_axis": "along c", "isotope": "115In", "quadrupole_coupling_size_MHz": 114, "highest_NQR_line_MHz": 18.9}, "Si": {"Vzz_1e21_V_per_m2": -4.56, "asymmetry": 0.32}}}, "ground_state": {"method": "r²SCAN", "program": "dft", "energy_above_hull_meV_per_atom": 41, "magnetic_order": "none"}, "notes_on_the_results": {"notes": ["By Löwdin's projections, In's p orbital along the axis of Vzz holds 0.79 electrons, and the two across it 0.68 each on average. These counts move charge from anions to cations, so they compare only between sites with like neighbours, and to about 0.03 electron. In our tests an imbalance of under 0.2 electron followed the gradient poorly.", "At Rh and Si, a coarser mesh of k-points may change the gradient by up to a quarter, or by 0.04 × 10²¹ V/m² where it is small.", "Where the asymmetry is near 1, Vzz's sign and axis say little.", "The remaining notes are on the crystal's structure and ground state.", "Another structure of this formula, one from Alexandria in space group Pmmn, lies 24 meV per atom below the crystal."]}, "run_times": {"this_property": ["r²SCAN single point with electric field gradients, 2 runs (8 atoms): 15 s (1,800 k-points) and 20 s (3,402 k-points) on 16 vCPUs.", "r²SCAN single point (8 atoms, 864 k-points): 42 s on 4 vCPUs (Intel Xeon).", "Together these used 12 vCPU-minutes."]}}